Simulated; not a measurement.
{"subject": "Segregation of Mo in place of Si to the coincidence interface of tetragonal MoSi2(110) with β-Si3N4(0001)", "series": ["Guests in place of Si at the coincidence interface of tetragonal MoSi2(110) with β-Si3N4(0001), in which the guest changes", "Mo in place of Si at the interfaces of MoSi2 (C11b), in which the other material or the faces that meet changes"], "method": "Plane-wave PAW r²SCAN, at a cutoff of 510 eV, with no spin–orbit coupling, zero-point energy or entropy. The periodic cell has 110 sites and one guest for every 0.53 nm² of the interface, 7.8 Å from its images. Its size is fixed, and its second interface, whose atoms are held, is 13.6 Å away across the MoSi2. The learned potential PET-MAD proposed forms at the interface from 61 starts. r²SCAN relaxed 6 of those forms, mostly the likeliest to be lowest. The perfect crystal, in a cell of 81 sites, was searched likewise. A guest beside a vacancy wasn't tried, and a large one may lie lower there. Nor was it tried on the sites of the Si3N4 or inside that, where it may lie lower. Relaxations ran to 0.015 eV/Å, looser than the program's default, on 6 k-points with a Gaussian smearing of 0.25 eV. Each energy is a single point on 42 k-points, at a smearing of 0.15 eV, with a search for lower electronic states, extrapolated to no smearing. In those the program solves a few k-points and interpolates to the rest, which isn't its default, and the search's trials take a coarser mesh. The other cells' meshes are about as dense. The other methods are such single points on r²SCAN's lowest structures, scaled to their own volume of MoSi2: PBEsol (480 eV, lengths × 0.9978) and RPBE (480 eV, lengths × 1.0101). Neighbours are an element's atoms up to 1.25 times as far as its nearest. A segregation energy is a form's energy less that of the guest's lowest form in the perfect crystal, so a negative one means that the interface binds it. The perfect crystal's lowest form was also relaxed in r²SCAN in a cell of 432 sites. That changes its lowest energy by -0.07 eV in r²SCAN, -0.08 eV in PBEsol and -0.06 eV in RPBE, and the segregation energies count from there. Whether the guest would dissolve or precipitate isn't tested.", "known_errors": "In our tests on 6 cases at interfaces, twice the area moved the lowest segregation energy by 0.04 eV on average (8% of the mean size, and at most 0.11 eV), and the change in the work of separation by 0.07 eV on average (8% of the mean size, and at most 0.18 eV). Harder searches on other potentials found a form over 0.05 eV lower, in the bulk or at the interface, in none of 20 random cases, and on the faces in 4 of 20. None of those tests had a compound wire or SiO2. In MoSi2 and WSi2 a defect's energy can converge slowly with the cell's size. So a weak binding's sign may differ at a lower coverage. ", "lab_check": "Too few measurements could be compared to pass or fail our segregation energies at interfaces. Against the only one, a loosely measured enthalpy at Al's interface with Al₂O₃, r²SCAN bound the guest too weakly, by 57% of the measured size.", "clean_interface": {"method": "r²SCAN", "surface_cells_of_wire_and_partner": [3, 1], "angle_between_their_shortest_lattice_vectors_deg": 29.9, "wire_strain_percent": 0, "partner_principal_strains_percent": [3.1, 2.8], "wire_thickness_A": 13.6, "partner_thickness_A": 12.1, "wire_atoms_in_a_full_layer": 9, "wire_atoms_added_at_the_interface": 0, "wires_outer_layers": [{"atoms": 9, "spacing_from_the_partners_first_layer_A": 2.05}], "pairs_across_the_interface": {"Mo-N": {"shortest_A": 2.8}, "Mo-Si": {"shortest_A": 2.46, "within_3.18_A": {"pairs_per_nm2": 5.6, "mean_A": 2.51}}, "Si-N": {"shortest_A": 1.77, "within_2.18_A": {"pairs_per_nm2": 7.5, "mean_A": 1.89}}, "Si-Si": {"shortest_A": 2.51, "within_2.66_A": {"pairs_per_nm2": 7.5, "mean_A": 2.57}}}, "work_of_separation_J_m2": 2.25, "work_of_adhesion_against_a_perfect_face_J_m2": 2.25, "work_of_parting_one_layer_within_the_wire_J_m2": 3.57, "found_by": "learned potentials' searches over translations and the number of the wire's formula units, with the lowest forms relaxed in r²SCAN. The orientation and termination were chosen, and the interface was kept sharp."}, "in_the_perfect_crystal": [{"form": "in place of Si", "r²SCAN": {"site_without_the_guest": {"neighbours": "9 Si at a mean 2.88 Å and 5 Mo at a mean 2.60 Å", "Voronoi_volume_A3": 13.4}, "guest_to_neighbours_A": {"Mo": [2.56, 2.67, 2.67, 2.67, 2.67], "Si": [2.65, 2.65, 2.65, 2.65, 2.67, 3.18, 3.18, 3.19, 3.19]}, "guest_Voronoi_volume_A3": 13.9, "largest_move_of_the_host_A": 0.06, "guest_Bader_charge_e": 0.44, "guest_Hirshfeld_moment_muB": 0.85}, "PBEsol": {"guest_Hirshfeld_moment_muB": 0.55}, "RPBE": {"guest_Hirshfeld_moment_muB": 0.68}}], "at_the_interface": [{"form": "in place of Si, 0.6 Å from the plane", "such_places_per_nm2": 1.88, "r²SCAN": {"site_without_the_guest": {"neighbours": "1 N at a mean 1.77 Å", "Voronoi_volume_A3": 13.9}, "guest_to_neighbours_A": {"N": [1.87], "Mo": [2.54, 2.74, 2.77, 3.17]}, "guest_Voronoi_volume_A3": 14.6, "largest_move_of_the_host_A": 0.39, "guest_Bader_charge_e": 0.82, "guest_Hirshfeld_moment_muB": 0.0, "segregation_energy_eV": -3.53}, "PBEsol": {"guest_Hirshfeld_moment_muB": 0.0}, "RPBE": {"guest_Hirshfeld_moment_muB": 0.0}}, {"form": "in place of Si, 0.6 Å from the plane", "such_places_per_nm2": 1.88, "r²SCAN": {"site_without_the_guest": {"neighbours": "1 N at a mean 1.77 Å and 3 Mo at a mean 2.65 Å", "Voronoi_volume_A3": 14.0}, "guest_off_that_site_A": 0.38, "guest_to_neighbours_A": {"N": [1.87], "Mo": [2.54, 2.67, 2.75, 3.1], "Si": [2.56, 2.62, 2.7, 2.82, 2.99]}, "guest_Voronoi_volume_A3": 14.2, "largest_move_of_the_host_A": 0.27, "guest_Bader_charge_e": 0.81, "guest_Hirshfeld_moment_muB": 0.0, "segregation_energy_eV": -3.49}}, {"form": "in place of Si, 0.9 Å from the plane (the tightest site)", "such_places_per_nm2": 1.88, "r²SCAN": {"site_without_the_guest": {"neighbours": "1 N at a mean 1.91 Å, 5 Si at a mean 2.63 Å and 4 Mo at a mean 2.68 Å", "Voronoi_volume_A3": 12.8}, "guest_off_that_site_A": 0.42, "guest_to_neighbours_A": {"N": [1.89], "Mo": [2.51, 2.74, 2.77, 3.13], "Si": [2.56, 2.65, 2.66, 2.81, 3.09]}, "guest_Voronoi_volume_A3": 14.4, "largest_move_of_the_host_A": 0.52, "guest_Bader_charge_e": 0.81, "guest_Hirshfeld_moment_muB": 0.0, "segregation_energy_eV": -3.28}}, {"form": "in place of Si, 1.0 Å from the plane", "such_places_per_nm2": 1.88, "r²SCAN": {"site_without_the_guest": {"neighbours": "1 N at a mean 2.10 Å, 4 Mo at a mean 2.62 Å and 8 Si at a mean 2.82 Å", "Voronoi_volume_A3": 13.2}, "guest_to_neighbours_A": {"N": [2.19], "Mo": [2.54, 2.55, 2.74, 2.79], "Si": [2.59, 2.72, 2.74, 2.79, 2.81, 2.92, 2.94, 3.08]}, "guest_Voronoi_volume_A3": 13.8, "largest_move_of_the_host_A": 0.4, "guest_Bader_charge_e": 0.61, "guest_Hirshfeld_moment_muB": 0.0, "segregation_energy_eV": -3.21}}, {"form": "in place of Si, 0.3 Å from the plane (the roomiest site)", "such_places_per_nm2": 1.88, "r²SCAN": {"site_without_the_guest": {"neighbours": "5 Si at a mean 2.67 Å, 4 Mo at a mean 2.60 Å and 4 N at a mean 3.47 Å", "Voronoi_volume_A3": 15.3}, "guest_off_that_site_A": 1.05, "guest_to_neighbours_A": {"N": [2.27, 2.48], "Mo": [2.55, 2.64, 3.14], "Si": [2.6, 2.61, 2.73, 3.02, 3.22, 3.24]}, "guest_Voronoi_volume_A3": 15.4, "largest_move_of_the_host_A": 0.56, "guest_Bader_charge_e": 0.69, "guest_Hirshfeld_moment_muB": 0.0, "segregation_energy_eV": -2.6}}, {"form": "in place of Si, 0.4 Å from the plane", "such_places_per_nm2": 1.88, "r²SCAN": {"site_without_the_guest": {"neighbours": "5 Si at a mean 2.66 Å, 4 Mo at a mean 2.60 Å and 3 N at a mean 3.39 Å", "Voronoi_volume_A3": 15.1}, "guest_off_that_site_A": 0.89, "guest_to_neighbours_A": {"N": [2.42, 2.68, 2.94], "Mo": [2.54, 2.74, 2.85], "Si": [2.56, 2.73, 2.91, 2.92, 2.93]}, "guest_Voronoi_volume_A3": 16.2, "largest_move_of_the_host_A": 0.5, "guest_Bader_charge_e": 0.63, "guest_Hirshfeld_moment_muB": 0.0, "segregation_energy_eV": -2.53}}], "lowest_form": {"segregation_energy_eV": {"r²SCAN": -3.53, "PBEsol": -3.49, "RPBE": -3.35}, "agreement": "The methods agree on the sign. In r²SCAN, PBEsol and RPBE the interface binds the guest. They span 0.18 eV, or 5% of the largest."}, "cohesion": {"method": "The cell is parted between its two materials by 13 Å of vacuum, with a dipole correction, and relaxed. The change in the work of separation is the guest's energy on the faces less that in its lowest form at the interface (Rice and Wang's measure), so a positive one strengthens it and a negative one embrittles it. This is ideal brittle parting, with no plasticity, and it matters only as far as the guest gathers there. r²SCAN relaxed 3 of the potential's forms on the faces. The two materials stay joined at the cell's second interface.", "lab_check": "This sort missed its lab check, of the sign of a guest's effect on adhesion. With the guest in the lowest form that counted on either face, r²SCAN (in some cases r²SCAN+rVV10) had the right sign in 12 of 13 cases where it lowers a measured adhesion, and in 6 of 11 where it raises one (3 of 11 before we found values on oxides' faces unsound, and stopped counting them). With the guest kept on the wire's face those were 9 of 13 and 9 of 11. Most of the measurements are loose, and a bare face can be far more reactive than a real one.", "doubts": ["Some of these results are doubtful; see the notes after them."], "with_the_guest_on_the_face_of_the_wire": {"form": "in place of Si, 0.2 Å beyond the outermost plane of the face of MoSi2", "r²SCAN": {"site_without_the_guest": {"neighbours": "4 Si at a mean 2.61 Å and 4 Mo at a mean 2.61 Å"}, "guest_to_neighbours_A": {"Si": [2.58, 2.63, 2.63, 2.74], "Mo": [2.62, 2.62, 2.64, 2.73]}, "largest_move_of_the_host_A": 0.12, "guest_Bader_charge_e": 0.35, "guest_Hirshfeld_moment_muB": 0.0, "change_in_work_function_eV": 0.39, "segregation_energy_eV": -2.81}, "PBEsol": {"guest_Hirshfeld_moment_muB": 0.0}, "RPBE": {"guest_Hirshfeld_moment_muB": 0.0}, "change_in_work_of_separation_eV_per_guest": {"r²SCAN": 0.72, "PBEsol": 0.68, "RPBE": 0.61}, "at_this_coverage": {"r²SCAN": {"J_m2": 0.22, "percent_of_the_clean_work": 9.7}}, "agreement": "The methods agree on the sign. In r²SCAN, PBEsol and RPBE it raises the work of separation of the interface. They span 0.11 eV, or 15% of the largest."}, "with_the_guest_on_the_face_of_the_other_material": {"form": "0.4 Å beyond the outermost plane of the face of Si3N4, with one Si site left empty on the other face", "r²SCAN": {"site_without_the_guest": {"neighbours": "4 Si at a mean 2.61 Å and 4 Mo at a mean 2.61 Å"}, "guest_to_neighbours_A": {"N": [1.96, 2.27, 2.4], "Si": [2.55, 2.56, 3.16]}, "largest_move_of_the_host_A": 0.54, "guest_Bader_charge_e": 1.29, "guest_Hirshfeld_moment_muB": 2.21, "change_in_work_function_eV": -0.5, "segregation_energy_eV": -1.43}, "PBEsol": {"guest_Hirshfeld_moment_muB": 1.98}, "RPBE": {"guest_Hirshfeld_moment_muB": 2.09}, "change_in_work_of_separation_eV_per_guest": {"r²SCAN": 2.1, "PBEsol": 2.62, "RPBE": 2.35}, "at_this_coverage": {"r²SCAN": {"J_m2": 0.63, "percent_of_the_clean_work": 28.2}}, "agreement": "The methods agree on the sign. In r²SCAN, PBEsol and RPBE it raises the work of this parting, which isn't the easiest. They span 0.52 eV, or 20% of the largest."}, "notes_on_the_results": {"doubts": ["So its faces are metastable, and the value of a guest that disturbs them is unsure by up to about 0.3 eV.", "The bare Si3N4 is rough and soft. "]}}, "structure": {"about": "The lowest form at the interface, relaxed in r²SCAN, in Å, from the guest outwards. The interface is normal to z.", "cell": [[6.765, 3.918, 0.0], [-6.787, 3.918, 0.0], [-1.081, -1.004, 25.682]], "atoms": "Mo 0.00 0.00 0.00; N 0.27 -0.10 1.85; Mo -2.10 -1.24 -0.69; Si 2.02 -0.43 1.65; Si 0.21 -2.56 -0.72; Si -2.21 1.36 -0.64; Mo 2.35 -1.22 -0.73; Mo 0.06 2.72 -0.52; Si 2.38 1.39 -0.42; Si -1.00 -0.55 -2.81; Mo 1.22 0.75 -2.82; Si -0.91 -0.13 3.10; N 2.63 1.27 1.61; Si 1.40 2.58 1.70; Si -1.02 2.04 -2.79; Si -2.33 -2.28 1.58; Si 1.24 -1.88 -2.86; N -1.99 1.24 2.90; N -1.90 -1.58 3.10; N 0.43 2.61 3.13; N 2.40 -1.28 3.10; Si -1.30 2.87 2.94; Si -4.34 0.25 -0.04; Mo -3.28 0.74 -2.89; Si 1.22 3.34 -2.72; Si 3.49 -0.56 -2.83; N 0.08 -0.19 4.53; Si 4.57 -0.05 -0.33; N -4.40 0.10 1.73; Si 1.84 -0.39 4.50; Si -3.74 1.01 3.02; Si 3.48 2.05 -2.81; Si 0.10 0.10 -5.05; N 2.55 1.24 4.45; N 5.13 -0.06 1.48; Si 1.49 2.66 4.51; Si 0.08 -2.53 -5.07; Mo -2.17 -1.22 -5.09; Si -2.45 -2.49 4.48; Si -2.18 1.39 -5.07; Si 2.33 1.40 -5.04; Mo 2.35 -1.21 -5.10; Mo 0.08 2.71 -5.09; Si -0.92 -0.20 5.94; N -4.24 0.18 4.48; N -1.97 1.23 5.89; Mo 5.74 0.72 -2.85; N -1.94 -1.65 5.92; N 2.33 -1.26 5.93; N 0.51 2.68 5.94; Si -1.26 2.85 5.88; N 5.04 -0.19 4.42; Si -4.43 0.09 -5.08; Si 4.61 0.10 -5.08; Si -3.73 1.04 5.90; N 0.09 -0.22 7.36; Si -1.06 -0.55 -7.31; Mo 1.20 0.76 -7.30; Si 1.85 -0.40 7.37; Si 1.21 -1.85 -7.35; Si -1.06 2.07 -7.36; N 2.56 1.22 7.38; Mo -3.32 0.76 -7.32; Si 3.46 -0.55 -7.33; Si -2.44 -2.51 7.36; Si 1.18 3.37 -7.34; Si 3.46 2.07 -7.34; N -4.23 0.18 7.34; Si -0.89 -0.21 8.80; N 5.06 -0.21 7.33; N -1.95 1.22 8.82; N -1.93 -1.65 8.78; Si -5.26 -1.27 7.38; N 2.36 -1.28 8.78; N 0.52 2.65 8.82; Si -1.24 2.84 8.77; Mo 5.71 0.76 -7.32; Si 0.04 0.11 -9.55; Si -3.71 1.02 8.76; Mo -2.21 -1.17 -9.52; Mo 2.32 -1.20 -9.53; Si 0.04 -2.50 -9.60; Si 2.32 1.42 -9.55; Mo 0.05 2.73 -9.55; Si -2.22 1.42 -9.69; N 0.17 -0.20 10.18; Si 1.91 -0.42 10.24; Si -4.46 0.13 -9.61; Si 4.57 0.10 -9.60; N 2.57 1.21 10.36; Si -2.44 -2.47 10.23; N -4.22 0.10 10.15; N 5.04 -0.16 10.16; Si -5.26 -1.31 10.30; Si -0.75 -0.19 11.65; Mo 1.16 0.79 -11.66; N -1.89 -1.51 11.54; N -1.92 1.22 11.66; N 2.45 -1.39 11.56; Si 1.17 -1.77 -11.73; N 0.46 2.73 11.71; Si -1.32 2.97 11.65; Si -3.68 0.91 11.58; Si -1.01 2.09 -12.01; Mo -3.36 0.84 -11.87; Si 3.49 2.08 -11.70; Si -1.09 -0.66 -12.40; Si 1.35 3.31 -12.18; Si 3.23 -0.39 -12.37; Mo 5.71 0.77 -11.74"}, "run_times": ["relaxations with the learned potential PET-MAD, which propose the guest's sites, 3 runs (81 to 110 atoms): 51 to 330 s each on 16 vCPUs (AMD EPYC).", "r²SCAN relaxation, 22 runs (81 to 110 atoms): 67 to 682 s each on 8 vCPUs (AMD EPYC, Intel Xeon).", "r²SCAN single point, with a search for lower electronic states, in the DFT code, 12 runs (81 to 110 atoms): 231 to 1,327 s each on 8 vCPUs (AMD EPYC, Intel Xeon).", "r²SCAN single point, with a search for lower electronic states, in the DFT code (81 atoms): 121 s on 16 vCPUs (AMD EPYC).", "PBEsol stresses of the perfect crystal, for its lattice, in the DFT code (3 atoms): 20 s on 16 vCPUs (AMD EPYC).", "PBEsol single point, with a search for lower electronic states, in the DFT code (81 atoms): 225 s on 16 vCPUs (Intel Xeon).", "PBEsol single point, with a search for lower electronic states, in the DFT code, 7 runs (81 to 110 atoms): 78 to 507 s each on 8 vCPUs (AMD EPYC).", "RPBE stresses of the perfect crystal, for its lattice, in the DFT code (3 atoms): 19 s on 16 vCPUs (AMD EPYC).", "RPBE single point, with a search for lower electronic states, in the DFT code (81 atoms): 164 s on 16 vCPUs (Intel Xeon).", "RPBE single point, with a search for lower electronic states, in the DFT code, 7 runs (81 to 110 atoms): 99 to 601 s each on 8 vCPUs (AMD EPYC, Intel Xeon).", "r²SCAN single point, with a search for lower electronic states, in the DFT code, in which at least one calculation stopped for want of memory (110 atoms): 1,502 s on 8 vCPUs (Intel Xeon).", "r²SCAN single point, with a search for lower electronic states, in the DFT code, 2 runs (110 atoms): 32 to 50 s each on one H200.", "PBEsol single point, with a search for lower electronic states, in the DFT code (110 atoms): 21 s on one H200.", "RPBE single point, with a search for lower electronic states, in the DFT code (110 atoms): 28 s on one H200.", "r²SCAN single point, with a search for lower electronic states, in the DFT code, 3 runs (81 to 432 atoms): 16 to 69 s each on one H100.", "rev-vdW-DF2 stresses of the perfect crystal, for its lattice, in the DFT code (3 atoms): 36 s on 16 vCPUs (Intel Xeon).", "rev-vdW-DF2 single point, with a search for lower electronic states, in the DFT code, 2 runs (81 atoms): 112 to 136 s each on 8 vCPUs (AMD EPYC).", "r²SCAN relaxation (432 atoms): 32 s on one H100.", "PBEsol single point, with a search for lower electronic states, in the DFT code, 2 runs (432 atoms): 35 s each on one H100.", "RPBE single point, with a search for lower electronic states, in the DFT code, 2 runs (432 atoms): 29 to 32 s each on one H100.", "rev-vdW-DF2 single point, with a search for lower electronic states, in the DFT code, 2 runs (432 atoms): 34 to 38 s each on one H100."]}